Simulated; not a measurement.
{"material": "amorphous In₂Si₂O₇ on monolayer WSe₂", "family": "amorphous insulators on monolayer channels", "design": {"channel": "WSe2", "host": "Si", "guest": "In", "share": 0.5, "nitrogen": 0}, "what": "one cell of amorphous In₂Si₂O₇", "formula": "In22O77Si22", "method": "Quenched from the melt with the learned potential PET-MAD, which also gave the vibrations, and relaxed with its cell in r²SCAN (our DFT code). The gap with vibrations is from one snapshot, so its difference from the gap at rest is noisy. A gap is at Γ. It passes over one filled level for every 20 anions, and up to as many empty ones that are spread over fewer than ten atoms. The optical permittivity is from r²SCAN in VASP.", "check_against_measurements": {"summary": "This method failed its check, against 20 barriers for holes by photoemission on MoS₂ and WS₂ of one or more layers. A change of insulator was 1.31 eV off (root mean square), where 0.5 was allowed and predicting no change gives 1.28. The values were 1.0 eV off, and the worst, one each of TiO₂ and ZnO, 2.5 eV. Three changes of channel on silica were 0.95 eV off, against 0.57. Six conduction edges by internal photoemission were from 0.4 eV too low to 1.4 eV too high. These figures are from before hydrogen was tethered to the anions in the melt. The channel's gap, which the barrier for electrons subtracts, is unchecked, as are the density, the permittivity and the bonds.", "properties": {}}, "caveats": ["By our own rule, a cell is partly crystallised if its cations' strongest Bragg peak is over half a perfect crystal's. Glassy ones have 0.15 to 0.4 of it, and some lie between.", "The hybrid's gaps of these glasses can miss those of real films by about 2 eV either way. Silica's is 9.9 eV against a measured 8.9 (Afanas'ev and Stesmans, 2000)."], "quench_ps": 13.8, "partly_crystallised": false, "density_g_cm3": 4.211, "optical_permittivity_zz": 2.957, "gap_ev": {"r2scan": 2.767, "hse06": 3.872, "dielectric_dependent_pbe0": 5.494, "dielectric_dependent_pbe0_with_vibrations": 5.251}, "cations": {"In": {"anions_around": 5.273, "median_bond_angstrom": 2.148}, "Si": {"anions_around": 4.0, "median_bond_angstrom": 1.626}}, "largest_force_left_ev_angstrom": 0.055, "structure_from_learned_potential": {"lattice_angstrom": [[12.02, 0.0, 0.0], [0.0, 12.02, 0.0], [0.0, 0.0, 12.02]], "sites_fractional": [["O", 0.0243, 0.0068, 0.179], ["In", 0.9299, 0.8674, 0.1439], ["Si", 0.413, 0.7897, 0.427], ["In", 0.941, 0.6295, 0.9927], ["Si", 0.1351, 0.4266, 0.9625], ["O", 0.2458, 0.4193, 0.0431], ["O", 0.2436, 0.653, 0.0968], ["O", 0.9851, 0.0008, 0.9017], ["O", 0.7552, 0.839, 0.4834], ["Si", 0.6628, 0.5448, 0.5747], ["O", 0.8096, 0.2186, 0.9489], ["Si", 0.1063, 0.4047, 0.5672], ["O", 0.1183, 0.9218, 0.7441], ["O", 0.9157, 0.0759, 0.3527], ["Si", 0.7884, 0.2942, 0.2071], ["In", 0.3241, 0.8961, 0.7916], ["O", 0.0462, 0.7473, 0.0831], ["In", 0.6783, 0.8481, 0.13], ["O", 0.3401, 0.9043, 0.4104], ["Si", 0.3836, 0.4033, 0.0626], ["O", 0.7014, 0.084, 0.3817], ["O", 0.2979, 0.266, 0.3348], ["O", 0.5079, 0.6111, 0.9164], ["O", 0.9336, 0.7776, 0.2965], ["O", 0.3132, 0.0518, 0.1271], ["O", 0.6397, 0.5182, 0.2775], ["Si", 0.0388, 0.0452, 0.3051], ["O", 0.4088, 0.5062, 0.1484], ["Si", 0.629, 0.4104, 0.3594], ["O", 0.9432, 0.5393, 0.1495], ["O", 0.1202, 0.1613, 0.3106], ["O", 0.3426, 0.4823, 0.374], ["Si", 0.5835, 0.9483, 0.8984], ["O", 0.9735, 0.6708, 0.5622], ["O", 0.8683, 0.5566, 0.4018], ["O", 0.1494, 0.7955, 0.5552], ["O", 0.5918, 0.5401, 0.6859], ["O", 0.1728, 0.1807, 0.0286], ["In", 0.8312, 0.6383, 0.2618], ["Si", 0.6574, 0.7658, 0.4313], ["O", 0.1101, 0.5563, 0.9308], ["O", 0.3842, 0.7929, 0.9403], ["Si", 0.3881, 0.3588, 0.4], ["In", 0.4848, 0.1188, 0.1012], ["Si", 0.0984, 0.0165, 0.8372], ["O", 0.1518, 0.3542, 0.8554], ["In", 0.006, 0.7929, 0.6964], ["In", 0.463, 0.258, 0.8618], ["Si", 0.6997, 0.2877, 0.9813], ["O", 0.7271, 0.3502, 0.1004], ["O", 0.2275, 0.1351, 0.5052], ["O", 0.5411, 0.7405, 0.0953], ["O", 0.6898, 0.0098, 0.8417], ["In", 0.3795, 0.1702, 0.6147], ["O", 0.5272, 0.206, 0.7184], ["O", 0.669, 0.7413, 0.298], ["Si", 0.7947, 0.0653, 0.2912], ["In", 0.2483, 0.5347, 0.2449], ["O", 0.8098, 0.7226, 0.1128], ["O", 0.0291, 0.3823, 0.0324], ["O", 0.4947, 0.0061, 0.2404], ["O", 0.1457, 0.6676, 0.2828], ["In", 0.5501, 0.0232, 0.3994], ["In", 0.2471, 0.6695, 0.9261], ["O", 0.8094, 0.8213, 0.7016], ["In", 0.3462, 0.9143, 0.2311], ["In", 0.2448, 0.6575, 0.6037], ["O", 0.6653, 0.3693, 0.8825], ["O", 0.3873, 0.2832, 0.1277], ["O", 0.9674, 0.7418, 0.8573], ["O", 0.5884, 0.2087, 0.9968], ["O", 0.57, 0.9716, 0.0308], ["O", 0.5044, 0.0689, 0.5487], ["Si", 0.9041, 0.5575, 0.5301], ["O", 0.213, 0.9913, 0.9192], ["Si", 0.173, 0.2589, 0.7645], ["In", 0.8332, 0.0584, 0.9381], ["O", 0.3845, 0.7128, 0.5289], ["O", 0.9811, 0.4507, 0.5591], ["O", 0.1136, 0.1417, 0.7919], ["O", 0.2041, 0.8562, 0.1754], ["O", 0.7818, 0.9482, 0.2241], ["In", 0.7956, 0.785, 0.8671], ["O", 0.6324, 0.6556, 0.5001], ["In", 0.6144, 0.0667, 0.6845], ["In", 0.0188, 0.796, 0.436], ["O", 0.4395, 0.4027, 0.9436], ["In", 0.2097, 0.9598, 0.531], ["O", 0.1929, 0.5018, 0.5962], ["In", 0.5204, 0.6226, 0.2248], ["O", 0.256, 0.7274, 0.7668], ["O", 0.757, 0.0197, 0.6118], ["O", 0.0998, 0.9573, 0.3894], ["O", 0.7816, 0.6165, 0.9054], ["Si", 0.5056, 0.7335, 0.9618], ["O", 0.784, 0.1602, 0.1929], ["O", 0.6066, 0.8096, 0.8999], ["Si", 0.0008, 0.4179, 0.1608], ["O", 0.7283, 0.3284, 0.3215], ["O", 0.9458, 0.9025, 0.5638], ["O", 0.3153, 0.999, 0.6579], ["O", 0.4881, 0.9672, 0.8066], ["Si", 0.8128, 0.9018, 0.5915], ["O", 0.9184, 0.3292, 0.216], ["O", 0.6389, 0.4423, 0.4894], ["O", 0.511, 0.344, 0.343], ["In", 0.2139, 0.2558, 0.1732], ["O", 0.7939, 0.5496, 0.6084], ["O", 0.3059, 0.2447, 0.755], ["In", 0.6436, 0.5303, 0.8459], ["O", 0.1305, 0.3365, 0.4511], ["O", 0.3808, 0.3175, 0.5242], ["O", 0.8071, 0.9012, 0.0043], ["Si", 0.1909, 0.2241, 0.4139], ["O", 0.1227, 0.4066, 0.2239], ["Si", 0.2653, 0.0878, 0.004], ["Si", 0.1549, 0.7342, 0.1644], ["O", 0.4111, 0.7353, 0.3012], ["O", 0.3822, 0.1269, 0.9485], ["O", 0.1116, 0.304, 0.6553], ["O", 0.5422, 0.8426, 0.4415]]}, "structure_after_r2scan": {"lattice_angstrom": [[11.435, -0.155, -0.4], [-0.155, 12.116, 0.041], [-0.4, 0.041, 12.471]], "sites_fractional": [["O", 0.0317, 0.0203, 0.1825], ["In", 0.9459, 0.8703, 0.1563], ["Si", 0.4039, 0.7891, 0.413], ["In", 0.9135, 0.6014, 0.0274], ["Si", 0.1183, 0.4223, 0.9625], ["O", 0.2421, 0.4261, 0.0394], ["O", 0.2375, 0.6643, 0.0706], ["O", 0.9594, 0.9981, 0.8402], ["O", 0.7698, 0.8049, 0.4973], ["Si", 0.6707, 0.5417, 0.5786], ["O", 0.8215, 0.2108, 0.983], ["Si", 0.1047, 0.4039, 0.5676], ["O", 0.1565, 0.9485, 0.748], ["O", 0.9119, 0.0835, 0.3408], ["Si", 0.7837, 0.2809, 0.2186], ["In", 0.3242, 0.8681, 0.7706], ["O", 0.0248, 0.7356, 0.0831], ["In", 0.6775, 0.8391, 0.1117], ["O", 0.3494, 0.9155, 0.394], ["Si", 0.3882, 0.4019, 0.0525], ["O", 0.709, 0.0222, 0.3921], ["O", 0.3085, 0.2839, 0.3452], ["O", 0.5195, 0.6049, 0.9132], ["O", 0.9412, 0.78, 0.3012], ["O", 0.2937, 0.0673, 0.1412], ["O", 0.6557, 0.5204, 0.2844], ["Si", 0.0414, 0.0586, 0.3046], ["O", 0.4227, 0.51, 0.1268], ["Si", 0.6555, 0.4146, 0.3661], ["O", 0.9285, 0.5095, 0.1692], ["O", 0.1291, 0.171, 0.3167], ["O", 0.3768, 0.5008, 0.3352], ["Si", 0.5796, 0.9464, 0.9093], ["O", 0.0074, 0.6747, 0.5678], ["O", 0.8691, 0.5756, 0.4148], ["O", 0.1508, 0.8308, 0.5516], ["O", 0.6049, 0.5186, 0.6852], ["O", 0.1612, 0.1996, 0.0336], ["In", 0.8238, 0.6371, 0.272], ["Si", 0.6523, 0.7512, 0.4393], ["O", 0.0732, 0.5471, 0.9375], ["O", 0.3659, 0.7702, 0.9157], ["Si", 0.4082, 0.3831, 0.3898], ["In", 0.4949, 0.123, 0.105], ["Si", 0.0973, 0.0253, 0.8351], ["O", 0.144, 0.3618, 0.8542], ["In", 0.0376, 0.8119, 0.6928], ["In", 0.4524, 0.2388, 0.8658], ["Si", 0.7092, 0.2876, 0.9929], ["O", 0.7197, 0.3408, 0.1152], ["O", 0.2484, 0.1546, 0.5121], ["O", 0.5238, 0.7344, 0.092], ["O", 0.6856, 0.0026, 0.8476], ["In", 0.4085, 0.2359, 0.6055], ["O", 0.5277, 0.1907, 0.7303], ["O", 0.6626, 0.7341, 0.3112], ["Si", 0.7809, 0.048, 0.2911], ["In", 0.2554, 0.5255, 0.205], ["O", 0.7917, 0.7038, 0.1213], ["O", 0.0136, 0.3753, 0.0336], ["O", 0.4963, 0.0159, 0.2402], ["O", 0.1511, 0.6441, 0.2554], ["In", 0.5378, 0.0186, 0.4071], ["In", 0.1819, 0.6873, 0.9064], ["O", 0.8282, 0.8055, 0.7106], ["In", 0.3443, 0.9167, 0.2188], ["In", 0.21, 0.6622, 0.5791], ["O", 0.6997, 0.3826, 0.9045], ["O", 0.3965, 0.2892, 0.1289], ["O", 0.0276, 0.7676, 0.8539], ["O", 0.5899, 0.2073, 0.9897], ["O", 0.5753, 0.9756, 0.0366], ["O", 0.4937, 0.1083, 0.5301], ["Si", 0.9147, 0.5708, 0.5371], ["O", 0.1709, 0.9988, 0.9499], ["Si", 0.1698, 0.2706, 0.7655], ["In", 0.8366, 0.0584, 0.9346], ["O", 0.3498, 0.7088, 0.4958], ["O", 0.9764, 0.4539, 0.5589], ["O", 0.1186, 0.1534, 0.8049], ["O", 0.1877, 0.8504, 0.1774], ["O", 0.7839, 0.9443, 0.2093], ["In", 0.8505, 0.7986, 0.8726], ["O", 0.6136, 0.6418, 0.5034], ["In", 0.55, 0.0279, 0.6801], ["In", 0.9961, 0.8348, 0.447], ["O", 0.4374, 0.388, 0.9385], ["In", 0.2459, 0.9763, 0.5188], ["O", 0.2027, 0.4974, 0.5938], ["In", 0.5195, 0.6224, 0.2311], ["O", 0.2171, 0.7212, 0.7409], ["O", 0.6933, 0.9641, 0.617], ["O", 0.1013, 0.9759, 0.394], ["O", 0.8013, 0.6321, 0.8977], ["Si", 0.494, 0.7218, 0.9591], ["O", 0.7327, 0.1537, 0.2177], ["O", 0.5976, 0.8108, 0.9162], ["Si", 0.9971, 0.3936, 0.1615], ["O", 0.7578, 0.3358, 0.3313], ["O", 0.9342, 0.9209, 0.5793], ["O", 0.3804, 0.9401, 0.6328], ["O", 0.467, 0.9713, 0.8291], ["Si", 0.7986, 0.8836, 0.6058], ["O", 0.9246, 0.2904, 0.2091], ["O", 0.6689, 0.4393, 0.4937], ["O", 0.5318, 0.3442, 0.3473], ["In", 0.2267, 0.2457, 0.1825], ["O", 0.8064, 0.5754, 0.6141], ["O", 0.308, 0.2624, 0.7461], ["In", 0.6533, 0.5318, 0.8444], ["O", 0.127, 0.3381, 0.4561], ["O", 0.4016, 0.3745, 0.5166], ["O", 0.8334, 0.8976, 0.008], ["Si", 0.1999, 0.2374, 0.4183], ["O", 0.1301, 0.3912, 0.2194], ["Si", 0.2426, 0.0962, 0.0168], ["Si", 0.1528, 0.7241, 0.1518], ["O", 0.4083, 0.7474, 0.2884], ["O", 0.3669, 0.1229, 0.9635], ["O", 0.1014, 0.3048, 0.6549], ["O", 0.5406, 0.834, 0.4505]]}, "run_times": ["r²SCAN and HSE06 on the channel in our DFT code, 2 runs (3 to 12 atoms): 24 to 45 s each on 16 vCPUs (AMD EPYC, Intel Xeon).", "melt, quench and vibrations of the glass with PET-MAD, 6 runs (121 atoms): 1,505 to 3,036 s each on 4 vCPUs (AMD EPYC, Intel Xeon).", "r²SCAN relaxation of the glass in our DFT code, 6 runs (121 atoms): 483 to 802 s each on 16 vCPUs (AMD EPYC, Intel Xeon).", "levels of the glass in our DFT code, once with HSE06 and twice with dielectric-dependent PBE0, 6 runs (121 atoms): 249 to 633 s each on 16 vCPUs (AMD EPYC, Intel Xeon).", "melt and quench of the film with PET-MAD, 16 runs (155 atoms): 1,065 to 4,003 s each on 4 vCPUs (AMD EPYC, Intel Xeon).", "relaxation of the sheet on the film with PET-MAD and D3, 16 runs (191 atoms): 547 to 1,160 s each on 4 vCPUs (AMD EPYC).", "r²SCAN+rVV10 relaxation of the stack in our DFT code, 16 runs (191 atoms): 89 to 227 s each on 16 vCPUs (AMD EPYC)."]}